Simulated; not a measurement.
{"series": "added X (7.5 per nm², or 4 for each (1×1) cell of the unreconstructed face), on bare 4H-SiC(11-20)", "what_changes": "the halogen X", "about": "These values are gathered from the members' own records, and the series may have further members that aren't given here. A pair of members is compared in the methods that have both. The methods disagree on it if two put it in opposite orders, each by more than any stated margin, and it's otherwise too close to tell if one is within that margin. Signs are counted likewise. A percentage is null where the mean size is within the margin. Agreement between methods doesn't show that they're right.", "quantities": [{"quantity": "the mean energy of 1/2 X₂(g) → X(surface), in eV", "methods_and_checks": ["r²SCAN+rVV10, on the lowest structures that a search on learned potentials and DFT's relaxations found. A mean or a change counts from the starting surface. RPBE, rev-vdW-DF2 and HSE06 are single points on the r²SCAN+rVV10 structures and lattice, and of those only rev-vdW-DF2 has dispersion. The cell keeps the untreated lattice, so a modified layer can be strained. Energies have no zero-point, thermal or spin–orbit terms, and none is a barrier. Against measurements, r²SCAN+rVV10 overbound atoms on metals by a mean 12% of their bonds (28% for halogens), where RPBE erred by 5%, and its shifts of levels were off by 38%. Both missed our marks. No binding energy was checked on a semiconductor."], "members": [{"member": "F", "note": "The added atoms lie on the surface, and break none of its back bonds.", "r²SCAN+rVV10": -4.74, "RPBE": -4.07, "rev-vdW-DF2": -4.32, "HSE06": -4.5}, {"member": "Cl", "note": "The added atoms lie on the surface, and break none of its back bonds.", "r²SCAN+rVV10": -2.42, "RPBE": -1.69, "rev-vdW-DF2": -2.08, "HSE06": -2.06}, {"member": "Br", "note": "The added atoms lie on the surface, and break none of its back bonds.", "r²SCAN+rVV10": -1.9, "RPBE": -1.13, "rev-vdW-DF2": -1.59, "HSE06": -1.52}, {"member": "I", "note": "The added atoms lie on the surface, and break none of its back bonds.", "r²SCAN+rVV10": -1.18, "RPBE": -0.51, "rev-vdW-DF2": -1.12, "HSE06": -0.85}], "agreement": {"margin": 0.03, "all methods": {"on_each_member's_sign": {"agree": 4, "disagree": 0}, "on_each_pair's_order": {"agree": 6, "disagree": 0}}, "RPBE against r²SCAN+rVV10": {"on_each_member's_sign": {"agree": 4, "disagree": 0}, "on_each_pair's_order": {"agree": 6, "disagree": 0}, "mean_difference": 0.71, "mean_absolute_difference_as_percent_of_the_mean_size": 27.7, "mean_absolute_difference_in_changes_between_members_as_percent_of_their_mean_size": 3.2}, "rev-vdW-DF2 against r²SCAN+rVV10": {"on_each_member's_sign": {"agree": 4, "disagree": 0}, "on_each_pair's_order": {"agree": 6, "disagree": 0}, "mean_difference": 0.282, "mean_absolute_difference_as_percent_of_the_mean_size": 11.0, "mean_absolute_difference_in_changes_between_members_as_percent_of_their_mean_size": 9.9}, "HSE06 against r²SCAN+rVV10": {"on_each_member's_sign": {"agree": 4, "disagree": 0}, "on_each_pair's_order": {"agree": 6, "disagree": 0}, "mean_difference": 0.328, "mean_absolute_difference_as_percent_of_the_mean_size": 12.8, "mean_absolute_difference_in_changes_between_members_as_percent_of_their_mean_size": 4.0}}}, {"quantity": "the rise of the vacuum level over the slab's inside, in eV", "methods_and_checks": ["r²SCAN+rVV10, on the lowest structures that a search on learned potentials and DFT's relaxations found. A mean or a change counts from the starting surface. RPBE, rev-vdW-DF2 and HSE06 are single points on the r²SCAN+rVV10 structures and lattice, and of those only rev-vdW-DF2 has dispersion. The cell keeps the untreated lattice, so a modified layer can be strained. Energies have no zero-point, thermal or spin–orbit terms, and none is a barrier. Against measurements, r²SCAN+rVV10 overbound atoms on metals by a mean 12% of their bonds (28% for halogens), where RPBE erred by 5%, and its shifts of levels were off by 38%. Both missed our marks. No binding energy was checked on a semiconductor."], "members": [{"member": "F", "r²SCAN+rVV10": 1.04, "RPBE": 1.17, "rev-vdW-DF2": 1.18, "HSE06": 1.11}, {"member": "Cl", "r²SCAN+rVV10": 0.59, "RPBE": 0.69, "rev-vdW-DF2": 0.63, "HSE06": 0.66}, {"member": "Br", "r²SCAN+rVV10": 0.38, "RPBE": 0.4, "rev-vdW-DF2": 0.33, "HSE06": 0.45}, {"member": "I", "r²SCAN+rVV10": -0.22, "RPBE": -0.25, "rev-vdW-DF2": -0.3, "HSE06": -0.17}], "agreement": {"margin": 0.03, "all methods": {"on_each_member's_sign": {"agree": 4, "disagree": 0}, "on_each_pair's_order": {"agree": 6, "disagree": 0}}, "RPBE against r²SCAN+rVV10": {"on_each_member's_sign": {"agree": 4, "disagree": 0}, "on_each_pair's_order": {"agree": 6, "disagree": 0}, "mean_difference": 0.055, "mean_absolute_difference_as_percent_of_the_mean_size": 12.6, "mean_absolute_difference_in_changes_between_members_as_percent_of_their_mean_size": 14.0}, "rev-vdW-DF2 against r²SCAN+rVV10": {"on_each_member's_sign": {"agree": 4, "disagree": 0}, "on_each_pair's_order": {"agree": 6, "disagree": 0}, "mean_difference": 0.0125, "mean_absolute_difference_as_percent_of_the_mean_size": 13.9, "mean_absolute_difference_in_changes_between_members_as_percent_of_their_mean_size": 18.8}, "HSE06 against r²SCAN+rVV10": {"on_each_member's_sign": {"agree": 4, "disagree": 0}, "on_each_pair's_order": {"agree": 6, "disagree": 0}, "mean_difference": 0.065, "mean_absolute_difference_as_percent_of_the_mean_size": 11.7, "mean_absolute_difference_in_changes_between_members_as_percent_of_their_mean_size": 1.5}}}, {"quantity": "the energy to take off SiX(g), in eV", "methods_and_checks": ["r²SCAN+rVV10. Each value is one local removal from the lowest structure that a search found, with ligands from within 5 Å. What stays behind was only relaxed, so a value is an upper bound, and can jump by several eV between members with the atom that was within reach and how well its hole heals. All the methods share those structures, so their agreement doesn't make such a jump a trend in etching. None has been checked against a measurement. RPBE, rev-vdW-DF2 and HSE06 are single points on the r²SCAN+rVV10 structures and lattice, and of those only rev-vdW-DF2 has dispersion. The cell keeps the untreated lattice, so a modified layer can be strained. Energies have no zero-point, thermal or spin–orbit terms, and none is a barrier."], "members": [{"member": "F", "note": "Bonds cut: 3 C–Si. It had 1 of its 1 ligand already.", "r²SCAN+rVV10": 5.19, "RPBE": 3.25, "rev-vdW-DF2": 3.97, "HSE06": 4.52}, {"member": "Cl", "note": "Bonds cut: 3 C–Si. It had 1 of its 1 ligand already.", "r²SCAN+rVV10": 4.71, "RPBE": 2.47, "rev-vdW-DF2": 3.58, "HSE06": 3.9}, {"member": "Br", "note": "Bonds cut: 3 C–Si. It had 1 of its 1 ligand already.", "r²SCAN+rVV10": 4.49, "RPBE": 1.95, "rev-vdW-DF2": 3.06, "HSE06": 3.47}, {"member": "I", "note": "Bonds cut: 3 C–Si and 1 C–I. It had 1 of its 1 ligand already.", "r²SCAN+rVV10": 6.68, "RPBE": 4.92, "rev-vdW-DF2": 6.3, "HSE06": 6.17}], "agreement": {"margin": 0.03, "all methods": {"on_each_member's_sign": {"agree": 4, "disagree": 0}, "on_each_pair's_order": {"agree": 6, "disagree": 0}}, "RPBE against r²SCAN+rVV10": {"on_each_member's_sign": {"agree": 4, "disagree": 0}, "on_each_pair's_order": {"agree": 6, "disagree": 0}, "mean_difference": -2.12, "mean_absolute_difference_as_percent_of_the_mean_size": 40.2, "mean_absolute_difference_in_changes_between_members_as_percent_of_their_mean_size": 37.4}, "rev-vdW-DF2 against r²SCAN+rVV10": {"on_each_member's_sign": {"agree": 4, "disagree": 0}, "on_each_pair's_order": {"agree": 6, "disagree": 0}, "mean_difference": -1.04, "mean_absolute_difference_as_percent_of_the_mean_size": 19.7, "mean_absolute_difference_in_changes_between_members_as_percent_of_their_mean_size": 46.0}, "HSE06 against r²SCAN+rVV10": {"on_each_member's_sign": {"agree": 4, "disagree": 0}, "on_each_pair's_order": {"agree": 6, "disagree": 0}, "mean_difference": -0.753, "mean_absolute_difference_as_percent_of_the_mean_size": 14.3, "mean_absolute_difference_in_changes_between_members_as_percent_of_their_mean_size": 23.7}}}, {"quantity": "the energy to take off SiX₄(g), in eV", "methods_and_checks": ["r²SCAN+rVV10. Each value is one local removal from the lowest structure that a search found, with ligands from within 5 Å. What stays behind was only relaxed, so a value is an upper bound, and can jump by several eV between members with the atom that was within reach and how well its hole heals. All the methods share those structures, so their agreement doesn't make such a jump a trend in etching. None has been checked against a measurement. RPBE, rev-vdW-DF2 and HSE06 are single points on the r²SCAN+rVV10 structures and lattice, and of those only rev-vdW-DF2 has dispersion. The cell keeps the untreated lattice, so a modified layer can be strained. Energies have no zero-point, thermal or spin–orbit terms, and none is a barrier."], "members": [{"member": "F", "note": "Bonds cut: 3 Si–F and 3 C–Si. It had 1 of its 4 ligands, and took 3 from other atoms.", "r²SCAN+rVV10": 4.05, "RPBE": 1.77, "rev-vdW-DF2": 2.51, "HSE06": 3.1}, {"member": "Cl", "note": "Bonds cut: 3 C–Si and 3 Si–Cl. It had 1 of its 4 ligands, and took 3 from other atoms.", "r²SCAN+rVV10": 4.35, "RPBE": 1.02, "rev-vdW-DF2": 2.86, "HSE06": 2.92}, {"member": "Br", "note": "Bonds cut: 3 C–Si and 3 Si–Br. It had 1 of its 4 ligands, and took 3 from other atoms.", "r²SCAN+rVV10": 3.91, "RPBE": 0.16, "rev-vdW-DF2": 2.38, "HSE06": 2.31}, {"member": "I", "note": "Bonds cut: 3 C–Si, 3 Si–I and 1 C–I. It had 1 of its 4 ligands, and took 3 from other atoms.", "r²SCAN+rVV10": 3.29, "RPBE": 0.04, "rev-vdW-DF2": 3.03, "HSE06": 2.01}], "agreement": {"margin": 0.03, "all methods": {"on_each_member's_sign": {"agree": 4, "disagree": 0}, "on_each_pair's_order": {"agree": 2, "disagree": 4}}, "RPBE against r²SCAN+rVV10": {"on_each_member's_sign": {"agree": 4, "disagree": 0}, "on_each_pair's_order": {"agree": 5, "disagree": 1}, "mean_difference": -3.15, "mean_absolute_difference_as_percent_of_the_mean_size": 80.8, "mean_absolute_difference_in_changes_between_members_as_percent_of_their_mean_size": 135.2}, "rev-vdW-DF2 against r²SCAN+rVV10": {"on_each_member's_sign": {"agree": 4, "disagree": 0}, "on_each_pair's_order": {"agree": 3, "disagree": 3}, "mean_difference": -1.21, "mean_absolute_difference_as_percent_of_the_mean_size": 30.9, "mean_absolute_difference_in_changes_between_members_as_percent_of_their_mean_size": 116.9}, "HSE06 against r²SCAN+rVV10": {"on_each_member's_sign": {"agree": 4, "disagree": 0}, "on_each_pair's_order": {"agree": 5, "disagree": 1}, "mean_difference": -1.31, "mean_absolute_difference_as_percent_of_the_mean_size": 33.7, "mean_absolute_difference_in_changes_between_members_as_percent_of_their_mean_size": 63.3}}}, {"quantity": "the energy to take off CX₄(g), in eV", "methods_and_checks": ["r²SCAN+rVV10. Each value is one local removal from the lowest structure that a search found, with ligands from within 5 Å. What stays behind was only relaxed, so a value is an upper bound, and can jump by several eV between members with the atom that was within reach and how well its hole heals. All the methods share those structures, so their agreement doesn't make such a jump a trend in etching. None has been checked against a measurement. RPBE, rev-vdW-DF2 and HSE06 are single points on the r²SCAN+rVV10 structures and lattice, and of those only rev-vdW-DF2 has dispersion. The cell keeps the untreated lattice, so a modified layer can be strained. Energies have no zero-point, thermal or spin–orbit terms, and none is a barrier."], "members": [{"member": "F", "note": "Bonds cut: 4 Si–F and 3 C–Si. It had none of its 4 ligands, and took 4 from other atoms.", "r²SCAN+rVV10": 9.84, "RPBE": 7.37, "rev-vdW-DF2": 8.26, "HSE06": 8.75}, {"member": "Cl", "note": "Bonds cut: 4 Si–Cl and 3 C–Si. It had none of its 4 ligands, and took 4 from other atoms.", "r²SCAN+rVV10": 9.27, "RPBE": 5.86, "rev-vdW-DF2": 7.58, "HSE06": 7.87}, {"member": "Br", "note": "Bonds cut: 3 C–Si and 4 Si–Br. It had none of its 4 ligands, and took 4 from other atoms.", "r²SCAN+rVV10": 8.51, "RPBE": 4.8, "rev-vdW-DF2": 6.89, "HSE06": 7.01}, {"member": "I", "note": "Bonds cut: 3 C–Si, 2 C–I and 4 Si–I. It had 1 of its 4 ligands, but by the net change it left 1 of those behind, and took 4 from other atoms.", "r²SCAN+rVV10": 5.52, "RPBE": 2.28, "rev-vdW-DF2": 4.97, "HSE06": 4.24}], "agreement": {"margin": 0.03, "all methods": {"on_each_member's_sign": {"agree": 4, "disagree": 0}, "on_each_pair's_order": {"agree": 6, "disagree": 0}}, "RPBE against r²SCAN+rVV10": {"on_each_member's_sign": {"agree": 4, "disagree": 0}, "on_each_pair's_order": {"agree": 6, "disagree": 0}, "mean_difference": -3.21, "mean_absolute_difference_as_percent_of_the_mean_size": 38.7, "mean_absolute_difference_in_changes_between_members_as_percent_of_their_mean_size": 28.4}, "rev-vdW-DF2 against r²SCAN+rVV10": {"on_each_member's_sign": {"agree": 4, "disagree": 0}, "on_each_pair's_order": {"agree": 6, "disagree": 0}, "mean_difference": -1.36, "mean_absolute_difference_as_percent_of_the_mean_size": 16.4, "mean_absolute_difference_in_changes_between_members_as_percent_of_their_mean_size": 25.2}, "HSE06 against r²SCAN+rVV10": {"on_each_member's_sign": {"agree": 4, "disagree": 0}, "on_each_pair's_order": {"agree": 6, "disagree": 0}, "mean_difference": -1.32, "mean_absolute_difference_as_percent_of_the_mean_size": 15.9, "mean_absolute_difference_in_changes_between_members_as_percent_of_their_mean_size": 9.8}}}]}